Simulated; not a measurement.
{"formula": "Sb2AsTe", "space_group": "R-3m", "property": "electron–phonon coupling and superconductivity", "method": {"name": "An attempt at harmonic phonons and their coupling to the electrons by linear response in r²SCAN, without spin–orbit coupling", "program": "dft", "known_error": "In our tests, several metals that have been made had an imaginary phonon in PBEsol, and of the 48 that didn't, three had one in r²SCAN."}, "notes": ["The second relaxation and the linear response have no dispersion forces."], "values": {"electron_phonon_coupling_lambda": null, "superconducting_temperature_K": null}, "structure": {"cell": {"a": 4.245, "c": 21.021}, "sites": [["Sb", "6c", 0, 0, 0.2587], ["As", "3a", 0, 0, 0], ["Te", "3b", 0, 0, 0.5]], "relaxed_in": "r²SCAN+rVV10", "starting_structure": "a calculated one from the Alexandria database"}, "ground_state": {"method": "r²SCAN+rVV10", "program": "dft", "energy_above_hull_meV_per_atom": 106, "magnetic_order": "none"}, "notes_on_the_results": {"notes": ["No value is given. In r²SCAN it has an imaginary harmonic phonon, of 6.2i meV at q = (0.25, 0, 1) in the reciprocal axes of the cell that is given. The crystal may distort, or be held by its atoms' own motion, or the functional may be wrong. In that phonon, As has 53% of the atoms' mean square displacement, Te 31% and Sb 16%. That displacement is 100% in the plane of a and b. Of the mean square motion between As and its nearest neighbours (Sb), 40% is along the bonds and the rest across them. For the linear response, the crystal was first relaxed again in r²SCAN, where its volume is 1.4% larger."]}, "run_times": {"this_property": ["r²SCAN single point (4 atoms, 108 k-points): 3 s on 4 vCPUs (AMD EPYC 9R45).", "r²SCAN relaxation, 2 runs (4 atoms): 9 s (392 k-points, 9 steps) and 99 s (2,048 k-points, 11 steps) on 4 vCPUs (AMD EPYC).", "r²SCAN DFPT electron–phonon coupling with its ground state, Boltzmann resistivity and Eliashberg equations, stopped early after an imaginary phonon (4 atoms, 432 k-points, 16-point q-mesh): 43 s on 60 vCPUs (AMD EPYC).", "Together these used 50 vCPU-minutes."]}}